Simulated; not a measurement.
{"property": "capture of carriers at a defect's level", "host": "hafnon, HfSiO₄", "formula": "HfSiO4", "space_group": "I4_1/amd", "defect": "Co on a site of Hf", "symbol": "Co_Hf", "level": "(+1/0)", "series": ["Capture at the levels of Co_Hf in hafnon, HfSiO₄", "Capture at the (+1/0) level of Co_Hf in hafnon, HfSiO₄, alone and with a neighbouring defect", "Capture at the (+1/0) level of defects on a site of Hf in hafnon, HfSiO₄", "Capture at the (+1/0) level of Co on a cation's site, in several hosts"], "method": "Every value is calculated by DFT, and not measured, in our plane-wave PAW DFT code. Each is under its method's name: the screened hybrid HSE06; DD-r²SCAN, which is r²SCAN with a share of 1/ε∞ = 0.269 of unscreened exact exchange; the middle-range hybrid HISS; or plain r²SCAN, whose gap is too narrow. The cell has 180 sites, on r²SCAN's lattice, with one mean-value k-point and smooth cutoffs centred on 510 eV (HSE06 and HISS) and 540 eV (DD-r²SCAN and r²SCAN). Each charge's start came from a search of many sites, shapes and spins in r²SCAN and HSE06. HSE06 relaxed those starts. To find two states that a downhill path joins, one charge's structure is then given the other charge and relaxed. Each method relaxed both states at those spins, and followed each along the line through the minima, with closed shells kept unpolarised. Lower electronic states were searched for at both minima's structures, and not at the other points. The points take a looser SCF tolerance than the default, which moved a test's energy by under 0.2 meV. Where the carrier leaves its orbital on the defect, the difference of the two curves is extended as a straight line. Levels have Kumagai and Oba's correction (Phys. Rev. B 89, 195205), and count from that method's own band edges. The ions beyond the cell are added, as a second vibration that a point charge displaces, to the relaxation energies, Huang–Rhys factors, light, barriers and cross-sections. Cross-sections follow Alkauskas, Yan and Van de Walle (Phys. Rev. B 90, 075202), on each method's anharmonic curves. All take HSE06's electron–phonon coupling with the bands within 26 meV of the edge, uncorrected for the cell's charge, and a point charge's Sommerfeld factor at HSE06's harmonic mean mass. That analysis is by our own code. There is no spin–orbit coupling, dispersion term, vibrational entropy or narrowing of the gap by vibrations.", "lab_check": {"result": "This kind missed most of the marks that were set before it was compared with measurements. Only its levels passed. The figures are HSE06's, mostly for Si, Ge and GaN, and no gate oxide or silicon nitride was checked.", "levels": "Passed in HSE06 and DD-r²SCAN, and missed in the other two. 55 of 57 were found, and missed by 0.13 eV on average (10% of the gap), and by up to 0.67. DD-r²SCAN's missed by 0.13, HISS's by 0.18 and r²SCAN's by 0.28. Differences within a host missed by 0.14 eV, which is 90% of their mean size, though those over 0.2 eV had the right sign in 93% of pairs. The only three in oxides (Ga₂O₃ and ZnO) were all about 0.4 eV too shallow (34 to 71% of their depth). HSE06's gaps of GaN and AlN are 8% too narrow, and the other hybrids' 5 to 16% too wide. Oxides' gaps may be further off.", "relaxation_energies": "Missed. 20 were too large by 0.17 eV on average (53% of the measured mean), as an offset and not a factor, and the other hybrids' were larger still. In GaN about 0.07 eV of that comes from how the measured ones are defined. Changes within a host were good to 28%, and those over 0.1 eV had the right sign in 96% of pairs. Ten phonon energies were 37% too low, largely as they leave out the ions beyond the cell.", "light": "Missed. All 16 energies were too low, by 0.45 eV on average (17%; DD-r²SCAN's missed by 12% and HISS's by 11%) and by up to 1.3 in ZnO, though changes over 0.2 eV within a host all had the right sign. Ten widths in GaN were within 11% on average, but their order was unreliable.", "cross_sections": "Missed badly. 30 of 44 got a value. The 16 that release under three times their relaxation energy were off by a median factor of 10, and by up to 10⁵. The other 14 were off by a median factor of about 6,000, and by up to 10¹⁰ or more, nearly all too low, as were all 7 at attractive centres.", "barriers": "Missed. The cross-sections' own had a value for only 11, which missed by 0.02 eV on average, or as much as their size. Of the 16 classical barriers on the curves, 8 were under 0.1 eV, and the rest were 0.12 to 2.3 eV. So a high barrier or a small cross-section here doesn't show that the real capture is slow."}, "known_error": "A random sample, of 69 levels of 25 defects, was repeated in HSE06 in a cell about twice as large, at one k-point. In gaps over 2 eV the levels moved by 0.3% of the gap on average, the relaxation energies by 1.5% of their mean and the barriers by 5% of theirs. In narrower gaps those were 1.3%, 7% and 27%, the last mostly in a few cases. Cross-sections typically moved under twofold, but at worst by over 10⁵ (in Ge). By the later, fuller set of those repeats, about one in nine distances between the minima, and one in seven Huang–Rhys factors, moved by 10% or more. Searching 26 crossings in all coordinates changed their barriers by about 20% of their mean, and lowered 5 by over 0.1 eV. In a small cell, VASP's HSE06 repeated 172 sums of the two relaxation energies to 0.3% of their mean in the wider gaps, and to 0.5% in the narrower. In one more it ended in another electronic state, and was 55% higher. A barrier that rests on an extended curve is rough. Searching 47 defects again, with three times the random moves, found a state that was over 0.1 eV lower at 5 of their 154 stable charges (3%), all in oxides.", "definitions": "Q is the mass-weighted distance along the straight line from the higher charge's minimum (x = 0) to the lower's (x = 1). A charge's relaxation energy is its energy at the other's structure above its own minimum. Its phonon energy is from the cell's curvature along Q about that minimum, and its Huang–Rhys factor counts the phonons in its relaxation. A barrier on the curves is the least classical energy at which the two states meet, with the carrier at its band's edge. Tunnelling or a crossing off the line can make a real activation energy far lower, and a repulsive centre's field adds to it. Marcus's is (released − λ)²/4λ, for the mean relaxation energy λ, where the two are within twofold. A capture is inverted if it releases more than the final charge's relaxation energy. Light's energies are vertical ones, between the level and that band's edge. They're given where they lie in the gap and both charges keep the carrier on the defect, and don't show that it glows. A width is at half height, for a Gaussian. It takes one vibration along the line for all those in the cell, and so is narrower than they would give wherever soft and stiff ones both take part. A cross-section is for direct capture by many phonons alone, into one final structure, and is the coefficient over √(3kT/m), with the density-of-states mass. It leaves out capture through excited or hydrogen-like states, other vibrations, Auger capture and light, so a real one can be far larger. The carrier is taken to be in its band, though many oxides trap holes by themselves. A host's atom between the sites, with an empty site beside it, has sometimes just swung aside by about 1 Å, with its bonds whole. A small v is a vacancy.", "notes_with_values_in_HSE06_unless_they_name_another_method": ["Some of these results are doubtful; see the notes after them."], "band_gap_eV": {"HSE06": 7.24, "DD-r²SCAN": 8.59, "HISS": 8.21, "r²SCAN": 5.99}, "level_above_valence_band_eV": {"HSE06": 0.33, "DD-r²SCAN": 1.13, "HISS": 0.93, "r²SCAN": -0.14}, "distance_between_the_minima_u½Å": {"HSE06": 2.89, "DD-r²SCAN": 3.1, "HISS": 3.2, "r²SCAN": 0.45}, "longest_move_of_an_atom_Å": {"HSE06": 0.21, "DD-r²SCAN": 0.22, "HISS": 0.23, "r²SCAN": 0.01}, "part_of_each_relaxation_energy_from_ions_beyond_the_cell_eV": 0.31, "states": [{"charge": 1, "net_spin_μB": 6, "structure_in_HSE06": "One Co lies 0.35 Å from an 8-fold site of Hf, with 7 O at 1.93 to 2.44 Å.", "relaxation_is_a_rough_one_from_an_extended_curve_in": "HSE06, DD-r²SCAN, HISS and r²SCAN", "relaxation_energy_eV": {"HSE06": 1.06, "DD-r²SCAN": 1.33, "HISS": 1.45, "r²SCAN": 0.33}, "phonon_energy_meV": {"HSE06": 28, "DD-r²SCAN": 30, "HISS": 31, "r²SCAN": 30}, "Huang_Rhys_factor": {"HSE06": 30.0, "DD-r²SCAN": 37.0, "HISS": 40.0, "r²SCAN": 4.0}}, {"charge": 0, "net_spin_μB": 5, "structure_in_HSE06": "One Co lies on an 8-fold site of Hf, with 7 O at 1.97 to 2.43 Å.", "relaxation_energy_eV": {"HSE06": 1.25, "DD-r²SCAN": 1.48, "HISS": 1.55, "r²SCAN": 0.34}, "phonon_energy_meV": {"HSE06": 34, "DD-r²SCAN": 34, "HISS": 34, "r²SCAN": 36}, "Huang_Rhys_factor": {"HSE06": 31.0, "DD-r²SCAN": 37.0, "HISS": 39.0, "r²SCAN": 4.1}}], "electron_capture": {"reaction": "Co_Hf(+1) + e⁻ → Co_Hf(0)", "centre": "attractive", "energy_released_eV": {"HSE06": 6.91, "DD-r²SCAN": 7.45, "HISS": 7.28, "r²SCAN": 6.13}, "barrier_rests_on_an_extended_curve_in": "HSE06, DD-r²SCAN, HISS and r²SCAN", "barrier_on_the_curves_eV": {"HSE06": "over 2.5", "DD-r²SCAN": "over 2.5", "HISS": "over 2.5", "r²SCAN": "over 2.5"}, "Marcus's_barrier_eV": {"HSE06": "over 2.5", "DD-r²SCAN": "over 2.5", "HISS": "over 2.5", "r²SCAN": "over 2.5"}, "emitted_light_eV": {"HSE06": 5.66, "DD-r²SCAN": 5.98, "HISS": 5.73, "r²SCAN": 5.79}, "its_width_at_0_K_eV": {"HSE06": 0.51, "DD-r²SCAN": 0.58, "HISS": 0.59, "r²SCAN": 0.41}, "doubts_on_the_cross_section": "In HSE06 the capture releases over three times its relaxation energy, where one vibration gives far too little, and other routes usually take over. An attractive centre often captures much faster through its hydrogen-like states.", "direct_multiphonon_cross_section_at_300_K_cm²": {"HSE06": "under 1e-24", "DD-r²SCAN": "under 1e-24", "HISS": "under 1e-24"}, "in_HSE06": {"coupling_eV_per_u½Å": 0.011, "coupling_taken_at": "Co_Hf(+1)", "Sommerfeld_factor_at_300_K": 23.0}}, "hole_capture": {"reaction": "Co_Hf(0) + h⁺ → Co_Hf(+1)", "centre": "neutral", "energy_released_eV": {"HSE06": 0.33, "DD-r²SCAN": 1.13, "HISS": 0.93, "r²SCAN": -0.14}, "barrier_rests_on_an_extended_curve_in": "HSE06, DD-r²SCAN and HISS", "barrier_on_the_curves_eV": {"DD-r²SCAN": 0.01, "HISS": 0.05}, "Marcus's_barrier_eV": {"HSE06": 0.15, "DD-r²SCAN": 0.01, "HISS": 0.05, "r²SCAN": 0.17}, "absorbed_light_that_frees_the_carrier_eV": {"HSE06": 1.58, "DD-r²SCAN": 2.61, "HISS": 2.48, "r²SCAN": 0.2}, "doubts_on_the_cross_section": "A value over 1.2e-14 cm² passes what s-wave scattering allows at 300 K, so it only shows that the capture is very fast.", "direct_multiphonon_cross_section_at_300_K_cm²": {"HSE06": 6.4e-16, "DD-r²SCAN": 8.4e-14, "HISS": 1.8e-14}, "its_range_among_the_hybrids_in_decades": 2.1, "in_HSE06": {"coupling_eV_per_u½Å": 0.053, "coupling_taken_at": "Co_Hf(+1)", "Sommerfeld_factor_at_300_K": 1.0, "coefficient_at_300_K_cm³_per_s": 3.9e-09, "cross_section_cm²": {"150 K": 1.2e-16, "450 K": 1.5e-15}, "its_activation_energy_near_300_K_eV": 0.06}}, "agreement_between_methods": {"the_level_lies": {"in the gap's lower half": "HSE06, DD-r²SCAN and HISS", "outside the gap": "r²SCAN"}, "the_lower_barrier_on_the_curves_is": {"the hole's": "HSE06, DD-r²SCAN, HISS and r²SCAN"}, "the_electron's_capture_is": {"inverted": "HSE06, DD-r²SCAN, HISS and r²SCAN"}, "the_hole's_capture_is": {"not inverted": "HSE06, DD-r²SCAN, HISS and r²SCAN"}, "range_of_λ_among_the_hybrids_as_percent_of_its_mean": 25}, "atoms_in_HSE06": {"orbital_that_takes_the_carrier": "By Löwdin's projections at x = 0.5 and one k-point, which can make like atoms differ, it has 61% on O6 (mostly p), and 4% on the half of the atoms that is furthest from the defect.", "bonds_and_near_distances_that_change_most_Å_from_+1_to_0": ["O6–Co1 2.340 → 2.080", "O6–Hf1 2.414 → 2.245", "O1–Co1 1.930 → 2.083", "Si2–O6 1.721 → 1.629", "Hf2–O9 2.339 → 2.254", "O3–Co1 2.018 → 2.102"], "columns": "atom | place at x = 0, in Å from the defect's middle | move to x = 1, in Å | moments at x = 0 and 1, in μB | Bader charges likewise", "nearest_atoms": ["Co1 | 0.00 0.00 0.00 | 0.01 -0.21 -0.04 | 3.23 3.24 | 1.87 1.89", "O1 | -0.10 1.81 -0.66 | -0.01 -0.04 -0.01 | 0.15 0.10 | -1.47 -1.50", "O2 | 1.95 -0.19 0.13 | 0.02 -0.01 -0.01 | 0.12 0.11 | -1.48 -1.49", "O3 | -0.09 1.06 1.72 | 0.01 -0.04 -0.04 | 0.13 0.12 | -1.47 -1.48", "O4 | -2.08 -0.20 0.05 | -0.03 0.00 0.00 | 0.10 0.08 | -1.49 -1.50", "O5 | -0.08 -1.38 1.62 | 0.00 -0.03 0.06 | 0.12 0.12 | -1.49 -1.48", "O6 | -0.11 -2.21 -0.77 | 0.02 0.02 0.11 | 0.82 0.10 | -0.91 -1.49", "O7 | 1.06 -0.20 -2.19 | 0.03 0.01 -0.03 | 0.13 0.12 | -1.49 -1.49", "Si1 | -0.08 -0.21 2.73 | 0.00 0.01 0.01 | 0.01 0.01 | 3.31 3.31", "O8 | -1.42 -0.37 -2.46 | 0.01 0.04 0.01 | 0.68 0.68 | -1.01 -1.01", "Hf1 | -0.08 -3.50 1.27 | -0.01 0.04 -0.07 | 0.01 0.01 | 2.85 2.85", "Si2 | -0.09 -3.56 -1.83 | 0.01 0.17 0.07 | 0.03 0.01 | 3.29 3.30", "O9 | -2.12 -3.44 0.74 | -0.05 -0.05 0.05 | 0.03 0.00 | -1.52 -1.54", "Hf2 | -3.38 -3.48 2.71 | 0.01 -0.01 -0.01 | 0.00 0.00 | 2.85 2.85"]}, "curves_in_HSE06": {"columns": "x | Q in u½Å | the cell's energy in eV above its own minimum, of Co_Hf(+1) | of Co_Hf(0). Brackets mark a point that the curve leaves out, as one charge's electrons are changing their state there or before it, and a dash one that wasn't obtained.", "points": ["-1.73 | -5.01 | 2.595 | –", "-1.28 | -3.69 | 1.401 | –", "-0.84 | -2.43 | 0.604 | –", "-0.43 | -1.24 | 0.154 | (1.528)", "0.00 | 0.00 | 0.000 | 0.945", "0.25 | 0.72 | 0.049 | 0.576", "0.50 | 1.45 | 0.183 | 0.268", "0.75 | 2.17 | (0.342) | 0.069", "1.00 | 2.89 | (0.422) | 0.000", "1.36 | 3.93 | (0.590) | 0.155", "1.70 | 4.91 | – | 0.620", "2.03 | 5.87 | – | 1.423", "2.36 | 6.82 | – | 2.630"]}, "host_crystal": {"primitive_cell_Å": ["3.2906 3.2906 2.9854", "-3.2906 -3.2906 2.9854", "3.2906 -3.2906 -2.9854"], "supercell_matrix": [[3, 1, 1], [-1, 0, 2], [-2, -3, -2]], "nearest_image_Å": 13.7, "means_over_directions_in_r²SCAN": {"optical_permittivity": 3.72, "static_permittivity": 11.6, "mean_longitudinal_optical_phonon_meV": 95}, "masses_of_one_band_and_valley_in_HSE06": {"electron": {"density_of_states": 6.1, "harmonic_mean": 2.6}, "hole": {"density_of_states": 3.6, "harmonic_mean": 2.3}}}, "notes_on_the_results": {"notes_with_values_in_HSE06_unless_they_name_another_method": ["The search for starts, in HSE06 or r²SCAN, met a state well under its own lowest Co_Hf(+1), at this charge or another, in which the host had rearranged further or another defect had formed. That state wasn't taken as a start.", "In the search for starts Co_Hf(+1) had another spin within 0.1 eV, so its spin is undecided.", "In HSE06 the carrier changes its orbital on the defect between the minima. The curves keep to one orbital, so barriers beyond that change are less sure.", "In HSE06 and DD-r²SCAN a second electron changes its orbital between the two states, so a real capture probably passes through an excited state.", "In r²SCAN an atom ended over 0.25 Å from its start, so the values are for another structure than HSE06's.", "In r²SCAN the level lies outside the gap, so one of the two charges would give up its carrier to a band.", "In r²SCAN the carrier's orbital reaches across much of the cell, so its values may depend on the cell's size."]}, "run_times": ["HSE06 relaxation and search for lower electronic states in our DFT code, 3 runs (180 atoms): 80 to 83 s each on one H100.", "HSE06 in our DFT code: both charges' relaxations, the points of both curves, and the searches for lower electronic states (180 atoms): 458 s on one H100.", "HSE06 relaxation of the perfect supercell, and band edges in the primitive cell, in our DFT code (180 atoms): 23 s on one H200.", "HSE06 electron–phonon couplings with the band edges in our DFT code (180 atoms): 395 s on one H100.", "DD-r²SCAN in our DFT code: both charges' relaxations, the points of both curves, and the searches for lower electronic states (180 atoms): 687 s on one H100.", "DD-r²SCAN relaxation of the perfect supercell, and band edges in the primitive cell, in our DFT code (180 atoms): 21 s on one H200.", "HISS in our DFT code: both charges' relaxations, the points of both curves, and the searches for lower electronic states (180 atoms): 558 s on one H100.", "HISS relaxation of the perfect supercell, and band edges in the primitive cell, in our DFT code (180 atoms): 57 s on one H200.", "r²SCAN in our DFT code: both charges' relaxations, the points of both curves, and the searches for lower electronic states (180 atoms): 1,550 s on 32 vCPUs (AMD EPYC 9755).", "r²SCAN relaxation of the perfect supercell, and band edges in the primitive cell, in our DFT code (180 atoms): 29 s on 32 vCPUs (AMD EPYC)."]}